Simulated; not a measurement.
{"formula": "AgBiSCl2", "space_group": "Cmcm", "property": "point defect", "of": {"defect": "S vacancy"}, "method": {"name": "DD-RSH-CAM supercell at one k-point, with the atoms held where r²SCAN left them after a search in PBEsol, and corrected for its size", "program": "VASP 6.6.1, with our DFT code for the band gap and the permittivities, and pydefect 0.10.1 for the correction", "known_error": "Seven anion vacancies' levels were 0.2 eV from measured ones on average."}, "notes": ["VASP then ran DD-RSH-CAM on six of the defect's structures and on the perfect cell, with the atoms held. Those are the states that were stable in r²SCAN or might become so, and the hybrid hasn't tested any other charge. The valence-band top is the perfect cell's highest level, moved by r²SCAN's step from its k-point to the true top, and the gap of 2.5 eV is DD-RSH-CAM's by our DFT code. These values leave out spin–orbit coupling, which narrows the ground state's gap by 0.39 eV. DD-RSH-CAM's share of exact exchange falls from 100% at short range to 16% at long range, which is the inverse of the crystal's electronic permittivity, and is half way between at 0.4 Å.", "Only the nearest neighbours are listed, so longer bonds may be left out.", "The remaining notes are on the crystal's structure and ground state.", "r²SCAN puts Cu's and Ag's filled d levels too high, so such a compound's gap is typically 1 to 2 eV too narrow, and can close.", "With spin–orbit coupling a gap in r²SCAN is usually too narrow, so it needn't be nearer the real one than the gap without."], "caution": "Some of these results are doubtful; see the notes after them.", "structure": {"cell": {"a": 4.022, "b": 13.846, "c": 8.741}, "sites": [["Ag", "4a", 0, 0, 0], ["Bi", "4c", 0, 0.2911, 0.25], ["S", "4c", 0, 0.9186, 0.25], ["Cl", "8f", 0, 0.3427, 0.5614]], "relaxed_in": "r²SCAN", "starting_structure": "a measured one from the Crystallography Open Database"}, "values": {"host_band_gap_eV": 2.52, "stable_charges": [2, 1, 0, -2], "further_charges_may_be_stable": true, "transition_levels": [{"charges": "+2/+1", "above_valence_band_eV": 1.68, "below_conduction_band_eV": 0.83}, {"charges": "+1/0", "above_valence_band_eV": 1.78, "below_conduction_band_eV": 0.74}, {"charges": "0/-2", "above_valence_band_eV": 1.78, "below_conduction_band_eV": 0.74}]}, "ground_state": {"method": "r²SCAN", "program": "our DFT code", "energy_above_hull_meV_per_atom": 0, "magnetic_order": "none"}, "notes_on_the_results": {"notes": ["Charges from +2 to −2 were calculated, in a supercell of 50 atoms whose images lie 11.3 Å apart. There, at one mean-value k-point, away from Γ, VASP relaxed 13 defect structures with PBEsol, and then, with r²SCAN, the best at each charge that the defect held. A relaxation stops, often at its first step in the second functional, once it is predicted to gain under 4 meV more in the first or 8 meV in the second, and that gain is counted. One that runs out of steps may have up to 50 meV left. The size correction (after Kumagai and Oba) uses a static permittivity taken as 14 to 166 by axis. In our DFT code's perturbation theory with r²SCAN a polar vibration is too near zero in frequency to fix the permittivity, and that vibration is taken as real and very soft.", "As the Fermi level rises through the gap, the defect's charge goes from +2 to +1, then 0, then −2. (+2/+1) lies 1.68 eV above the valence-band top and 0.83 eV below the conduction-band bottom. (+1/0) lies 1.78 eV above the valence-band top and 0.74 eV below the conduction-band bottom. (0/−2) lies 1.78 eV above the valence-band top and 0.74 eV below the conduction-band bottom. It takes more than one electron at once, but there the charge −1 lies 0.02 eV higher, so near that a negative U isn't shown.", "Counting from the valence-band top, the study from r²SCAN's energies, in HSE06's gap of 2.0 eV, has (+2/+1) at 1.15 eV; (+1/−1) at 1.23 eV; (−1/−2) at 1.36 eV. That puts (+2/+1) 0.81 eV, (+1/−1) 0.74 eV and (−1/−2) 0.60 eV below HSE06's conduction-band bottom. That study's energy at a charge of +1 isn't plain r²SCAN's, whose self-interaction tends to spread a carrier. The trapped electron's energy is taken from its orbital, as calculated in the same structure without that carrier. Not all of that study's levels are settled.", "At a charge of +2, one Ag atom nearby moves 1.0 Å away from the site, and then has 1 S at 2.37 Å and 2 Cl at 2.52 Å, while one other Ag atom moves 1.0 Å away from the site. At a charge of +1, with one unpaired electron and 77% of the atoms' spin on one Bi, its 2 nearest Ag (at first 2.46 Å away) move about 0.05 Å outwards, and its 2 nearest Bi (at first 2.68 Å away) move by up to 0.4 Å outwards and 0.2 Å inwards. At a charge of 0, one Ag atom nearby moves 1.1 Å away from the site, and then has 1 S at 2.36 Å and 2 Cl at 2.52 to 2.56 Å, while one other Ag atom moves 1.1 Å away from the site. At a charge of −2, one Bi atom nearby moves 1.3 Å towards the site, and then has 2 Cl at 2.77 to 2.91 Å, 2 Ag at 2.83 to 2.91 Å, 1 Bi at 3.09 Å and 1 S at 3.13 Å.", "With self-interaction taken out, the study in r²SCAN traps an electron 0.81 eV from the conduction-band bottom, at a charge of +1. Methods can differ by half an eV or more on such a carrier, even on one structure.", "The study in r²SCAN has these doubts, which the hybrid hasn't tested. With the Fermi level at the valence-band top, Cl on S's site and a distant vacancy of Cl together cost 0.9 eV less, so there this vacancy may turn into such a pair.", "The charge +1 is stable by only 0.05 eV, which is within this method's error, so it may not be stable at all."]}, "run_times": {"this_property": ["Our DFT code, r²SCAN DFPT permittivity and Born charges with their ground state (10 atoms, 120 k-points, further k-points of its own for the field's response): 34 s on 16 vCPUs (AMD EPYC).", "Our DFT code, RPA@r²SCAN dielectric matrix at one q-point with its ground state (10 atoms, 3 k-points, 1,015 empty bands, 150 eV screening cutoff): 24 s on 16 vCPUs (Intel Xeon).", "Our DFT code, DD-RSH-CAM single point (10 atoms, 81 k-points): 56 s on 16 vCPUs (AMD EPYC).", "Our DFT code, DD-RSH-CAM's screened stand-in single point with band energies (10 atoms, 81 k-points, bands at 2 k-points): 68 s on 16 vCPUs (AMD EPYC).", "Our DFT code, r²SCAN single point, 2 runs (10 atoms): 8 s (40 k-points) and 18 s (162 k-points) on 4 vCPUs (AMD EPYC).", "Our DFT code, HSE06 single point with band energies (10 atoms, 81 k-points, bands at 2 k-points): 68 s on 16 vCPUs (AMD EPYC).", "Our DFT code, r²SCAN single point with band energies (10 atoms, 96 k-points, bands at 4 k-points): 12 s on 4 vCPUs (Intel Xeon).", "Our DFT code, r²SCAN DFPT Γ-point phonons, permittivity and Born charges with their ground state (10 atoms, 120 k-points, further k-points of its own for the field's response): 61 s on 16 vCPUs (AMD EPYC).", "Our DFT code, r²SCAN DFPT Γ-point phonons with their ground state (10 atoms, 400 k-points): 73 s on 16 vCPUs (AMD EPYC).", "pydefect, finite-size charge corrections, 23 runs: 2 to 7 s each on 4 vCPUs (AMD EPYC), summing to 69 s.", "Its runs, timed or not, include those on the perfect crystal, and the semilocal search for the defect's structures."]}}